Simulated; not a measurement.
{"material": "amorphous In₂O₃", "defect": "interstitial Cl", "method": "These results are calculated by density functional theory, in the hybrid HSE06 unless a key names another functional. The film is modelled by 6 periodic cells, with no surface, which were chosen from 8 for a low energy and a wide gap. First the learned potential PET-MAD-S 1.6 quenched them from the melt at about 60 K/ps, with springs to keep hot anions from pairing. r²SCAN then aged each by keeping whichever of over 100 local disturbances lowered it, and r²SCAN+rVV10 relaxed it to zero stress. Plain r²SCAN then relaxed its atoms once more. Each site is a random hollow of a cell. The film only relaxes about the defect, and isn't melted or annealed with it, so an impurity that was there during growth may be bonded otherwise. The search can move the defect by a bond or more, and to another place at each charge. Our plane-wave PAW DFT code relaxed each charge at fixed volume and spin, first in r²SCAN (500 eV) from distorted starts and from the neighbouring charges' structures, and then in HSE06 (450 eV) from the best of those, at the k-point (¼, ¼, ¼), with Γ too for the band edges. Spin–orbit coupling and zero-point motion are left out. Charged cells have Kumagai and Oba's correction, and vertical levels that of Gake et al., both in our own code, with the film's dielectric constants from perturbation theory in r²SCAN, at Γ in one to three of its cells.", "known_error": "In our tests, mostly on vacancies, H and main-group guests in oxides and nitrides, a site's thermodynamic level in HSE06 moved by 0.05 eV in VASP at the same structures (root mean square), by 0.2 in a cell four times as large, and by 0.2 with 60% more starts, which moved a mean of six sites by 0.1. Most hardly moved, and a few by 1 eV or more. Those starts moved HSE06's vertical levels by 0.4 eV, and formation energies in both HSE06 and r²SCAN by 0.2, apart from two sites in Si₃N₄. Where we compared them, HSE06's gaps of such cells lay from about 1.5 eV under measured ones (SiO₂ and AlN) to about 1 over (Nb₂O₅), so whether a level near an edge is in a real film's gap isn't settled.", "check_against_measurements": "In HSE06, eleven vertical levels in amorphous oxides were 0.9 eV from measured absorption, photoemission and detrapping energies (root mean square), which misses our bar of 0.6, though an absorption also has the attraction that these leave out. The error in a change was 1.2 eV, against 2.1 for predicting none. HSE06's thermodynamic levels in two silicate glasses failed against redox potentials in melts: under 80% of pairs were in order, and changes were worse than predicting none. A melt compensates each charge and these cells don't, and the errors follow the defect's charge, by about 1 eV for each unit.", "definitions": "A level is the Fermi level at which two relaxed charges are equal in energy, whatever barrier lies between them. A vertical level keeps the atoms of its first charge, and has no attraction between electron and hole. Each method's edges are its own highest filled and lowest empty levels of the same cell with nothing added. They can be tail states, and they and the film's own traps can lie on the miscoordinated atoms that a fast quench leaves. U is the level at which a charge gains an electron less that at which it loses one. It is given only at sites where every carrier is on or beside the defect, so its mean needn't be the difference of the mean levels. A carrier counts as spread if under about half of it lies in a sphere of 15 atoms' volume. So small a cell can't hold a shallow, hydrogen-like state. A state with no unpaired electron is spin-restricted. Each method has its own state of each charge, which is the lowest that it found, except that one with a spread carrier has to be 0.7 eV lower to count, and one with a carrier trapped elsewhere 0.5 eV. Charges that weren't tried can be lower, as the film itself can trap further carriers. A bond is any contact within 0.45 Å of the covalent radii's sum that no third atom bridges at over 80°. Formation energies have the Fermi level at the method's own valence edge, and exchange atoms with Cl₂ molecules. They leave out what the glass itself gained, where undoing the defect shows a gain. An atom's spin or share is that in its Voronoi cell.", "charges_tried": ["+1", "0", "−1"], "site": "1 of 6", "place_angstrom": [10.53, 6.18, 9.04], "the_host_cells_atoms_by_number_of_bonds_in_r2scan": {"In": {"5": 13, "6": 28, "7": 1}, "O": {"3": 12, "4": 51}}, "structure_before_relaxing_made_from_the_r2scan_host": {"lattice_angstrom": [[11.032, 0.12, -0.12], [0.121, 11.403, -0.137], [-0.122, -0.139, 10.785]], "positions_angstrom": {"In1": [1.84, 6.7, 9.29], "In2": [9.65, 4.87, 6.31], "In3": [7.88, 2.33, 7.94], "In4": [6.54, 10.0, 7.52], "In5": [6.27, 4.1, 5.9], "In6": [9.14, 10.82, 5.7], "In7": [10.49, 5.0, 2.98], "In8": [1.48, 9.78, 8.03], "In9": [4.71, 3.44, 9.56], "In10": [9.07, 2.32, 4.21], "In11": [7.63, 8.54, 10.56], "In12": [1.3, 7.07, 5.53], "In13": [3.9, 9.38, 10.35], "In14": [7.4, 5.58, 8.67], "In15": [5.98, 8.79, 2.44], "In16": [9.4, 11.39, 9.0], "In17": [10.43, 6.89, 0.0], "In18": [6.09, 0.4, -0.04], "In19": [8.51, 10.86, 2.52], "In20": [4.2, 5.75, 4.13], "In21": [5.63, 0.68, 4.68], "In22": [3.38, 11.33, 2.55], "In23": [8.11, 2.72, 0.98], "In24": [0.84, 10.87, 4.02], "In25": [10.73, 3.53, 9.24], "In26": [0.56, 1.65, 6.93], "In27": [2.47, 4.25, 6.71], "In28": [9.64, 7.98, 3.02], "In29": [0.61, 9.61, 0.47], "In30": [5.18, 3.11, 2.17], "In31": [4.46, 6.92, 7.6], "In32": [0.08, 1.75, 1.26], "In33": [7.37, 5.61, 2.56], "In34": [3.83, 9.44, 5.34], "In35": [2.07, 2.82, 3.87], "In36": [2.38, 7.63, 2.38], "In37": [2.73, 0.99, 10.05], "In38": [7.23, 7.51, 5.22], "In39": [3.84, 1.33, 7.13], "In40": [9.63, 8.28, 7.76], "In41": [2.28, 4.39, 0.65], "In42": [5.04, 6.34, 0.45], "O43": [11.32, 8.32, 9.04], "O44": [1.25, 2.34, 10.48], "O45": [8.19, 3.18, 5.94], "O46": [7.68, 1.35, 9.94], "O47": [2.03, 0.44, 7.96], "O48": [2.35, 4.81, 4.66], "O49": [10.49, 6.82, 6.45], "O50": [4.59, 5.3, 6.25], "O51": [3.22, 8.25, 8.75], "O52": [1.77, 9.74, 2.3], "O53": [2.76, 11.08, 4.61], "O54": [3.21, 3.07, 8.21], "O55": [5.43, 2.2, 6.05], "O56": [7.74, 0.29, 7.35], "O57": [4.25, 8.27, 1.21], "O58": [9.4, 1.28, 2.34], "O59": [3.17, 7.62, 4.33], "O60": [4.07, -0.02, 0.77], "O61": [2.27, 2.23, 5.83], "O62": [5.77, 9.8, 9.49], "O63": [5.76, 6.7, 9.25], "O64": [0.51, 6.91, 3.53], "O65": [2.31, 6.27, 7.27], "O66": [6.32, 3.76, 8.32], "O67": [4.71, 1.2, 9.24], "O68": [3.56, 5.47, -0.8], "O69": [9.75, 8.83, 0.98], "O70": [7.11, 10.25, 1.09], "O71": [8.75, 7.01, 9.4], "O72": [9.45, 6.16, 1.63], "O73": [8.15, 9.0, 6.35], "O74": [1.39, 7.55, 0.58], "O75": [6.29, 4.51, 0.84], "O76": [9.89, 3.36, 0.29], "O77": [3.86, 2.96, 0.55], "O78": [7.71, 0.51, 4.41], "O79": [5.44, 8.33, 6.4], "O80": [8.49, 3.82, 2.78], "O81": [10.48, 10.32, 7.35], "O82": [6.51, 1.6, 1.68], "O83": [0.45, 3.77, 7.38], "O84": [7.8, 9.0, 3.48], "O85": [1.85, 9.01, 6.16], "O86": [5.81, 4.33, 3.77], "O87": [10.61, 3.81, 4.65], "O88": [10.48, 0.92, 5.24], "O89": [7.49, 5.86, 6.55], "O90": [0.61, 5.17, 10.15], "O91": [10.02, 1.73, 8.23], "O92": [4.06, 1.83, 3.42], "O93": [5.01, 10.98, 6.34], "O94": [8.71, 6.36, 4.12], "O95": [8.34, 9.6, 8.96], "O96": [6.86, 7.3, 1.11], "O97": [2.03, 10.34, 10.03], "O98": [5.9, 6.99, 3.65], "O99": [10.11, 9.96, 3.85], "O100": [1.35, 1.07, 2.79], "O101": [1.04, 3.75, 2.24], "O102": [5.05, 10.3, 3.54], "O103": [3.52, 5.69, 2.01], "O104": [8.98, 4.29, 8.34], "O105": [10.66, 11.5, -0.05], "Cl106": [10.53, 6.18, 9.04]}}, "gap_in_hse06_ev": 2.2, "gap_in_r2scan_ev": 1.18, "levels": [{"charges": "+1/0", "above_valence_edge_in_hse06_ev": 1.58, "below_conduction_edge_in_hse06_ev": 0.62, "above_valence_edge_in_r2scan_ev": 0.63, "notes_on_hse06": ["Here the spin changes on the atoms beside the Cl, and hardly on the Cl itself."]}, {"charges": "0/−1", "above_valence_edge_in_hse06_ev": 0.71, "below_conduction_edge_in_hse06_ev": 1.49, "above_valence_edge_in_r2scan_ev": 0.05, "notes_on_hse06": ["Here the spin changes on the atoms beside the Cl, and hardly on the Cl itself."]}, {"charges": "+1/−1", "above_valence_edge_in_hse06_ev": 1.14, "below_conduction_edge_in_hse06_ev": 1.06, "above_valence_edge_in_r2scan_ev": 0.34}], "vertical_levels": [{"from_charge": "0", "to_charge": "−1", "above_valence_edge_in_hse06_ev": 2.63, "below_conduction_edge_in_hse06_ev": -0.44, "notes_on_hse06": ["Here it lies within the conduction band."]}], "u_by_charge_in_hse06_ev": {"0": -0.87}, "states_in_hse06": [{"charge": "+1", "unpaired_electrons": 0, "carriers": "on or beside the defect", "lowest_of_the_charges_tried_at_fermi_levels": "below 1.14 eV", "formation_energy_in_hse06_ev": 0.48, "formation_energy_in_r2scan_ev": 1.12, "correction_included_in_hse06_ev": 0.28, "bonds_of_the_added_Cl": "O at 1.68, In at 2.44 Å", "new_bonds_between_anions": ["O83–Cl106 at 1.68 Å"], "other_minima": [{"uncorrected_energy_over_this_in_hse06_ev": 0.27, "unpaired_electrons": 0}, {"uncorrected_energy_over_this_in_hse06_ev": 0.54, "unpaired_electrons": 2, "carriers": "some trapped elsewhere in the film"}], "unpaired_electrons_tried_in_either_method": [0, 2], "starts": {"HSE06": 3, "r²SCAN": 31}, "largest_force_ev_per_angstrom": 0.049, "relaxed_positions_of_atoms_that_moved_over_0.15_angstrom": {"In2": [9.23, 5.16, 5.53], "In7": [10.39, 4.52, 2.48], "In23": [7.98, 3.04, 0.57], "In24": [0.71, 10.99, 3.89], "In25": [10.64, 3.4, 9.54], "In27": [2.78, 4.27, 6.66], "In32": [0.12, 1.43, 1.28], "In35": [2.22, 2.78, 3.88], "In38": [7.11, 7.64, 5.22], "O44": [1.22, 2.2, 10.56], "O48": [2.5, 4.73, 4.66], "O49": [10.36, 7.07, 6.24], "O58": [9.74, 0.94, 2.64], "O64": [0.58, 7.05, 3.56], "O66": [6.27, 3.77, 8.16], "O75": [6.25, 4.47, 0.65], "O76": [10.03, 3.22, 0.73], "O80": [8.31, 3.74, 2.67], "O82": [6.67, 1.68, 1.54], "O83": [0.69, 3.65, 7.81], "O85": [1.99, 8.97, 6.32], "O87": [10.44, 3.84, 4.43], "O94": [8.53, 6.43, 4.08], "O101": [1.28, 3.78, 2.29], "O104": [8.61, 3.96, 9.35], "O105": [10.58, 11.36, -0.1], "Cl106": [10.99, 5.2, 7.22]}}, {"charge": "0", "unpaired_electrons": 1, "carriers": "on or beside the defect", "formation_energy_in_hse06_ev": 2.05, "formation_energy_in_r2scan_ev": 1.74, "bonds_of_the_added_Cl": "In at 2.51, In at 2.52, In at 2.57 Å", "atoms_with_most_spin": [{"atom": "O65", "spin": 0.79, "from_the_added_atom_angstrom": 2.4, "bonds": "In at 2.16, In at 2.23, In at 2.47 Å"}, {"atom": "Cl106", "spin": 0.14}], "other_minima": [{"uncorrected_energy_over_this_in_hse06_ev": -0.19, "unpaired_electrons": 1, "carriers": "some trapped elsewhere in the film"}], "unpaired_electrons_tried_in_either_method": [1], "starts": {"HSE06": 2, "r²SCAN": 25}, "largest_force_ev_per_angstrom": 0.012, "relaxed_positions_of_atoms_that_moved_over_0.15_angstrom": {"In2": [9.48, 4.6, 6.09], "In3": [7.71, 2.29, 7.73], "In5": [5.92, 4.18, 6.03], "In6": [9.22, 10.67, 5.66], "In7": [11.24, 5.19, 3.3], "In8": [1.41, 10.0, 8.11], "In10": [8.82, 2.38, 4.03], "In11": [7.64, 8.31, 10.64], "In12": [1.3, 7.89, 5.35], "In15": [6.16, 8.7, 2.6], "In16": [9.36, 11.54, 9.01], "In17": [10.42, 6.53, 0.22], "In19": [8.34, 11.29, 2.14], "In20": [4.06, 5.85, 4.14], "In22": [3.45, 11.19, 2.55], "In23": [8.0, 2.92, 0.72], "In24": [0.68, 10.92, 3.74], "In25": [10.71, 3.53, 9.06], "In26": [0.49, 1.6, 6.74], "In27": [2.33, 4.28, 6.59], "In28": [9.88, 8.36, 2.98], "In30": [5.39, 3.06, 2.22], "In31": [4.86, 6.97, 7.7], "In32": [0.07, 1.92, 1.21], "In33": [7.69, 5.73, 2.87], "In34": [3.95, 9.54, 5.35], "In35": [2.37, 2.67, 3.72], "In36": [2.55, 7.72, 2.24], "In37": [2.69, 0.96, 10.21], "In38": [7.29, 7.52, 5.39], "In40": [9.57, 8.52, 8.16], "O43": [11.44, 8.5, 9.08], "O45": [7.92, 3.2, 5.78], "O46": [7.59, 1.41, 9.78], "O47": [1.92, 0.6, 7.98], "O48": [2.17, 4.71, 4.49], "O49": [10.76, 9.39, 4.76], "O50": [4.19, 5.49, 6.34], "O51": [3.48, 7.91, 8.93], "O52": [1.88, 9.71, 2.09], "O53": [2.6, 10.89, 4.47], "O54": [3.25, 3.25, 8.11], "O55": [5.47, 2.17, 6.21], "O56": [7.74, 0.23, 7.19], "O57": [4.46, 8.27, 1.24], "O58": [9.32, 1.69, 2.12], "O59": [3.19, 7.78, 4.27], "O62": [5.64, 9.93, 9.35], "O63": [6.05, 6.87, 9.51], "O64": [0.66, 7.11, 3.51], "O65": [1.9, 6.32, 7.17], "O67": [4.57, 1.27, 9.28], "O69": [9.77, 8.45, 0.8], "O70": [7.06, 10.04, 1.11], "O71": [8.87, 6.88, 9.47], "O72": [9.69, 6.0, 2.08], "O73": [8.22, 8.96, 6.58], "O74": [1.35, 7.4, 0.6], "O75": [6.21, 4.29, 0.39], "O76": [9.82, 3.58, 0.12], "O77": [3.85, 2.9, 0.73], "O79": [5.52, 8.48, 6.41], "O80": [7.58, 3.69, 2.71], "O81": [10.44, 10.43, 7.47], "O82": [6.64, 1.44, 1.53], "O83": [0.36, 3.69, 7.17], "O84": [7.99, 8.79, 3.71], "O85": [2.36, 9.03, 6.62], "O86": [5.21, 4.16, 4.01], "O87": [10.39, 3.71, 4.42], "O88": [10.37, 0.87, 5.09], "O89": [6.77, 6.03, 6.84], "O91": [9.91, 1.8, 8.05], "O92": [4.25, 1.63, 3.4], "O94": [8.67, 6.04, 4.71], "O95": [8.28, 9.73, 9.24], "O96": [7.0, 7.07, 1.33], "O98": [5.98, 6.88, 3.81], "O99": [10.19, 10.41, 2.37], "O100": [1.45, 1.09, 2.63], "O104": [8.94, 4.29, 8.11], "O105": [10.75, 11.62, -0.17], "Cl106": [10.61, 6.77, 6.69]}}, {"charge": "−1", "unpaired_electrons": 0, "lowest_of_the_charges_tried_at_fermi_levels": "above 1.14 eV", "formation_energy_in_hse06_ev": 2.76, "formation_energy_in_r2scan_ev": 1.79, "correction_included_in_hse06_ev": -0.15, "bonds_of_the_added_Cl": "In at 2.46, In at 2.50, In at 2.53 Å", "unpaired_electrons_tried_in_either_method": [0], "starts": {"HSE06": 1, "r²SCAN": 16}, "largest_force_ev_per_angstrom": 0.01, "relaxed_positions_of_atoms_that_moved_over_0.15_angstrom": {"In2": [9.44, 4.55, 6.32], "In3": [7.7, 2.26, 7.84], "In5": [6.05, 4.1, 5.92], "In7": [11.21, 5.2, 3.27], "In8": [1.44, 9.93, 8.18], "In10": [8.86, 2.41, 4.07], "In11": [7.72, 8.4, 10.68], "In12": [1.39, 7.7, 5.47], "In15": [6.14, 8.74, 2.55], "In17": [10.41, 6.59, 0.16], "In19": [8.38, 11.13, 2.34], "In23": [8.04, 2.85, 0.81], "In24": [0.74, 10.86, 3.88], "In27": [2.36, 4.35, 6.65], "In28": [9.84, 8.36, 3.19], "In29": [0.47, 9.58, 0.61], "In30": [5.37, 3.07, 2.18], "In33": [7.78, 5.77, 2.64], "In34": [3.97, 9.52, 5.35], "In35": [2.39, 2.69, 3.78], "In36": [2.53, 7.67, 2.27], "In40": [9.56, 8.51, 8.09], "O45": [7.99, 3.08, 5.87], "O48": [2.2, 4.75, 4.55], "O49": [10.82, 9.35, 4.89], "O50": [4.48, 5.43, 6.24], "O51": [3.31, 8.05, 9.06], "O52": [1.97, 9.69, 2.15], "O53": [2.66, 10.94, 4.55], "O54": [3.25, 3.23, 8.12], "O57": [4.46, 8.25, 1.26], "O58": [9.31, 1.58, 2.23], "O62": [5.63, 9.9, 9.41], "O64": [0.7, 7.09, 3.53], "O69": [9.72, 8.41, 0.94], "O72": [9.75, 5.64, 1.81], "O73": [8.18, 8.97, 6.53], "O75": [6.2, 4.31, 0.41], "O76": [9.87, 3.29, 0.15], "O80": [7.65, 3.73, 2.75], "O81": [10.46, 10.43, 7.5], "O82": [6.61, 1.47, 1.58], "O83": [0.37, 3.7, 7.25], "O84": [7.93, 9.24, 3.62], "O85": [2.39, 9.03, 6.63], "O86": [5.26, 4.14, 3.93], "O87": [10.25, 3.91, 4.52], "O91": [9.94, 1.76, 8.08], "O92": [4.23, 1.64, 3.4], "O94": [8.88, 6.7, 4.14], "O95": [8.27, 9.72, 9.2], "O96": [6.97, 7.12, 1.19], "O98": [6.05, 6.91, 3.72], "O99": [10.31, 10.34, 2.43], "O101": [1.2, 3.68, 2.24], "Cl106": [10.49, 6.75, 6.59]}}]}